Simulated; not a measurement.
{"formula": "SrCr2(P2O7)2", "space_group": "P-1", "property": "refractive index and optical absorption", "method": {"name": "r²SCAN+U by independent particles, moved to HSE06's gap, without excitons, local fields, phonons or spin–orbit coupling", "program": "dft", "known_error": "We have no test on magnets, and in our tests on 54 other crystals with direct gaps over 1.2 eV, it missed the refractive index measured below the gap by 3% on average."}, "notes": ["In a magnet one shift for all transitions is crude, and those within an ion's own shell, which colour many such crystals, are missing.", "The onsets share the error of HSE06's gap. In our tests on 44 magnetic insulators of 3d metals, HSE06 missed the measured gap, mostly an edge of absorption, by 0.7 eV on average, and was usually too wide.", "Coordinates of k are in the reciprocal axes of the conventional cell.", "The remaining notes are on the crystal's structure and ground state.", "In our tests on oxides, the gap in r²SCAN with a U missed measured ones by 0.5 eV on average, and was about as often too wide as too narrow.", "r²SCAN+U can choose the wrong magnetic order, or give one to a crystal that really has none."], "caution": "The crystal's structure or ground state is in some doubt; see the notes after the results.", "values": {"refractive_index_at_long_wavelengths": 1.7, "electronic_permittivity": 2.89, "refractive_index_at_589_nm": 1.72, "refractive_index_at_589_nm_by_polarisation": {"at 50° from b": 1.7, "at 23° from c": 1.72, "at 37° from a": 1.73}, "birefringence_at_long_wavelengths": 0.024, "birefringence_at_589_nm": 0.028, "abbe_number": 54, "onset_of_direct_absorption_at_1_per_μm_eV": 5.07, "onset_above_band_gap_eV": 0.49, "onset_of_direct_absorption_at_10_per_μm_eV": 6.58, "direct_absorption_at_589_nm_per_μm": 0, "efficiency_of_an_ideal_solar_cell_0.5_μm_thick_by_direct_absorption_percent": 0.0}, "structure": {"cell": {"a": 4.777, "b": 7.084, "c": 7.736, "alpha": 90.43, "beta": 92.16, "gamma": 106.69}, "sites": [["Sr", "1a", 0, 0, 0], ["Cr", "1b", 0, 0, 0.5], ["Cr", "1e", 0.5, 0.5, 0], ["P", "2i", 0.0378, 0.6229, 0.7557], ["P", "2i", 0.3813, 0.7644, 0.304], ["O", "2i", 0.0967, 0.8152, 0.6619], ["O", "2i", 0.1139, 0.3539, 0.0768], ["O", "2i", 0.1775, 0.8968, 0.2985], ["O", "2i", 0.1887, 0.5477, 0.3549], ["O", "2i", 0.316, 0.5672, 0.7897], ["O", "2i", 0.3795, 0.1856, 0.5587], ["O", "2i", 0.4859, 0.7541, 0.1182]], "relaxed_in": "r²SCAN+U (U = 1 eV on Cr)", "starting_structure": "a guess, made by putting other elements into another crystal's structure, and relaxing or resizing it with learned potentials"}, "ground_state": {"method": "r²SCAN+U", "program": "dft", "energy_above_hull_meV_per_atom": 0, "magnetic_order": "ferromagnetic", "kind_of_order_is_decided_in_this_method": false}, "notes_on_the_results": {"notes": ["Every transition is moved up by 1.57 eV, which makes the least direct gap 4.68 eV, as in HSE06. The band gap in HSE06 is 4.58 eV, and without phonons nothing is absorbed between the two.", "The transition across r²SCAN+U's least direct gap, at the zone-boundary point k = (0.5, 0, −0.5), is forbidden or nearly so: its Kane energy 2|p|²/m is under 0.01 eV. The first transition at that point whose mean Kane energy is 1 eV or more lies 2.44 eV higher.", "Direct absorption that is under 1 per μm, but can still matter in a thick piece, begins at the least direct gap of 4.68 eV.", "Some polarisation reaches 1 per μm at 4.91 eV, and at 5.29 eV all of them do, a spread of 0.39 eV. The first polarisation lies at 23° from a and the last at 53° from a, 76° apart.", "Up to 12 eV, the mean ε₂, smoothed, has a peak of 2.3 at 7.6 eV.", "The remaining notes are on the crystal's structure and ground state.", "The magnetic order is undecided, since the lowest states are too close to rank with confidence.", "The gap depends on the order: in r²SCAN+U and on the same k-points, another state, with opposed spins and no net moment, has a gap that is 0.24 eV wider."]}, "run_times": {"this_property": ["HSE06 single point with band energies (21 atoms, 24 k-points, bands at 9 k-points, spin-polarised): 55 s on 16 vCPUs (AMD EPYC).", "r²SCAN+U single point with independent-particle optics, 2 runs (21 atoms, 180 k-points, spin-polarised): 67 s (1 k-point for the optics, 47 empty bands) and 12 min (72 empty bands) on 16 vCPUs (AMD EPYC).", "Together these used 3.8 vCPU-hours."]}}